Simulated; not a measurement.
{"title": "The resistivity that dilute N adds to Mo5Si3", "method": "Plane-wave PAW DFT in our DFT code, at 570 eV with a Fermi–Dirac smearing of 0.1 eV. In a small cell of 64 sites, r²SCAN relaxed each defect from one or more shaken starts with no symmetry, and the lowest end was searched for lower electronic and magnetic states in each functional but LAK, which is run without spin, and only where r²SCAN finds no moment. A moment that gains under 0.01 eV is dropped. That form, and up to two within 0.2 eV of it, were then relaxed with their symmetry held in a large cell of 192 sites at the crystal's own lattice, which chose between them. The resistivity is that of a lone defect in the infinite metal, to all orders in the large cell's self-consistent potential (on 4×4×4 k-points), and is averaged over its equivalent sites and orientations. One at.% is one defect for each 100 of the crystal's atoms. At the Mo site 16k, a separate search in that small cell began with the guest in holes beside the empty site, or in the place of an unlike neighbour that had moved onto it. A few of its lowest new ends were further starts, and were ranked in the large cell too. One is taken if it's lower by about 0.02 eV or more. PBEsol, RPBE and LAK take the same structure, scaled to their own volume of the crystal. It's the cold, dilute limit, with no phonons, clusters or Kondo effect, and with no spin–orbit coupling unless that is named.", "our tests": "In our r²SCAN tests on about ten symmetric defects in six good metals, a denser mesh or a smearing of 0.04 eV changed the resistivity by at most 2%, and a cell of half the size by at most 4% (or 5% for one very weak scatterer). On 28 impurities' places, about twice as many fresh starts of the same kinds found nothing lower by more than about 0.01 eV, but other kinds of start often did. The functionals' spread is no bound on the error. Every guest between the sites also had a separate search, which began with it in a host atom's place. That found a lower form for about one in twelve, all in compounds, and their records give that form or tell of it. About half of all the guests between the sites also had a wider search in VASP, which led to a form lower than ours for about 4% of them, so some of the rest probably have one too. Where H, B, C, N, O, F, P, S, Cl or Ar stands for a host atom, it was also searched from farther off that site. That found a lower form or pair at about one site in five, as their records say. Other guests had that search only in a few roomy hosts. About 600 of the searched sites also had a wider search in VASP, which led to a still lower form or pair at about 4% of them, so some of the rest probably have one too.", "lab check": "This method passed its lab check on elemental metals. The main method differed from the measured residual resistivities of 67 solutes and vacancies, in 12 elemental metals, by 30% on average, where our limit for passing is 35%. The 6 vacancies were off by a factor of 1.6 on average (5 too high), and the 12 solutes in cobalt by a factor of 1.6 on average (11 too low). The worst was a magnetic solute, too low by a factor of 4.9 in r²SCAN, but within a quarter in three other functionals. The main method differed from 6 less certain values, among them Ru's only two, by a factor of 2.3 on average. We found no measurement for Rh, Ir or a compound.", "host": {"formula": "Mo5Si3", "structure": "W5Si3 type", "space group": "I4/mcm (140)", "a, b and c in r²SCAN, Å": [9.641, 9.641, 4.896]}, "defects": [{"defect": "N between the sites", "the added resistivity in the dilute limit, in µΩ·cm per at.%, as a mean over directions": {"r²SCAN": 37.0, "PBEsol": 38.1, "RPBE": 38.9, "LAK": 35.7}, "the methods' range, as % of their mean": 9, "that resistivity along each axis, in r²SCAN": {"a": 35.1, "c": 41.0}, "that resistivity from the small cell, in r²SCAN": {"relaxed": 36.0}, "the relaxed defect, in r²SCAN": {"nearest atoms' distances from it, Å (and those of their sites in the perfect crystal)": ["2 Si at 1.83 (1.66)", "4 Mo at 2.15 (2.09)"], "largest move of a host atom, Å": 0.17, "swelling of the crystal at a fixed number of sites, Å³, from the stress": 5.6, "Bader charge, e": -2.13}, "search": {"starts": 7, "of which ended in this form": 3, "next lowest ends, in r²SCAN": [{"eV higher, in the small cell": 0.31, "nearest atoms": {"Si": 1, "Mo": 4}, "shortest distance, Å": 1.74}, {"eV higher, in the small cell": 0.34, "nearest atoms": {"Si": 1, "Mo": 3}, "shortest distance, Å": 1.72}, {"eV higher, in the small cell": 0.72, "nearest atoms": {"Mo": 4, "Si": 1}, "shortest distance, Å": 1.92}]}}, {"defect": "N bound to a vacancy on the Si site 8h", "the added resistivity in the dilute limit, in µΩ·cm per at.%, as a mean over directions": {"r²SCAN": 42.0, "PBEsol": 41.4, "RPBE": 42.2, "LAK": 42.0}, "the methods' range, as % of their mean": 2, "that resistivity along each axis, in r²SCAN": {"a": 39.0, "c": 48.0}, "that resistivity from the small cell, in r²SCAN": {"relaxed": 42.1, "with the host's atoms left on their sites": 21.4}, "the relaxed defect, in r²SCAN": {"nearest atoms' distances from it, Å (and those of their sites in the perfect crystal)": ["1 Mo at 2.02 (1.86)", "1 Mo at 2.12 (2.30)", "1 Mo at 2.13 (2.31)", "1 Mo at 2.17 (2.52)", "1 Mo at 2.29 (2.41)"], "largest move of a host atom, Å": 0.35, "distance from the site's middle, Å": 0.95, "swelling of the crystal at a fixed number of sites, Å³, from the stress": -2.7, "Bader charge, e": -1.34}, "search": {"starts": 7, "of which ended in this form": 4, "next lowest ends, in r²SCAN": [{"eV higher, in the small cell": 0.39, "nearest atoms": {"Mo": 6}, "shortest distance, Å": 2.0}, {"eV higher, in the small cell": 0.42, "nearest atoms": {"Mo": 4}, "shortest distance, Å": 2.04}, {"eV higher, in the small cell": 1.56, "nearest atoms": {"Mo": 5}, "shortest distance, Å": 1.92}]}}, {"defect": "N bound to a vacancy on the Si site 4a", "the added resistivity in the dilute limit, in µΩ·cm per at.%, as a mean over directions": {"r²SCAN": 38.5, "PBEsol": 38.7, "RPBE": 39.6, "LAK": 37.9}, "the methods' range, as % of their mean": 4, "that resistivity along each axis, in r²SCAN": {"a": 37.2, "c": 41.0}, "that resistivity from the small cell, in r²SCAN": {"relaxed": 38.0, "with the host's atoms left on their sites": 20.3}, "the relaxed defect, in r²SCAN": {"nearest atoms' distances from it, Å (and those of their sites in the perfect crystal)": ["1 Si at 1.75 (1.55)", "4 Mo at 2.18 (2.31)"], "largest move of a host atom, Å": 0.2, "distance from the site's middle, Å": 0.89, "swelling of the crystal at a fixed number of sites, Å³, from the stress": -2.0, "Bader charge, e": -1.8}, "search": {"starts": 9, "of which ended in this form": 2, "next lowest ends, in r²SCAN": [{"eV higher, in the large cell": 0.0, "nearest atoms": {"Mo": 4}, "shortest distance, Å": 1.99}, {"eV higher, in the small cell": 0.22, "nearest atoms": {"Mo": 4}, "shortest distance, Å": 1.97}, {"eV higher, in the small cell": 0.28, "nearest atoms": {"Si": 1, "Mo": 3}, "shortest distance, Å": 1.87}]}, "doubts": ["Some of these results are doubtful; see the notes after them."], "notes_on_the_results": {"doubts": ["Another form lies within 0.04 eV, and may be the real one."]}}, {"defect": "N in a hole 2.0 Å from a vacancy on the Mo site 16k", "the added resistivity in the dilute limit, in µΩ·cm per at.%, as a mean over directions": {"r²SCAN": 58.5, "PBEsol": 58.6, "RPBE": 59.8, "LAK": 59.8}, "the methods' range, as % of their mean": 2, "that resistivity along each axis, in r²SCAN": {"a": 56.7, "c": 62.2}, "that resistivity from the small cell, in r²SCAN": {"relaxed": 60.1, "with the host's atoms left on their sites": 62.0}, "the relaxed defect, in r²SCAN": {"nearest atoms' distances from it, Å (and those of their sites in the perfect crystal)": ["1 Si at 1.77 (1.64)", "1 Si at 1.78 (1.69)", "1 Mo at 2.13 (2.08)", "1 Mo at 2.14 (2.09)", "1 Mo at 2.14 (2.13)"], "largest move of a host atom, Å": 0.17, "distance from the site's middle, Å": 2.04, "swelling of the crystal at a fixed number of sites, Å³, from the stress": 1.5, "Bader charge, e": -2.12}, "search": {"starts": 8, "of which ended in this form": 1, "next lowest ends, in r²SCAN": [{"eV higher, in the large cell": 0.32, "nearest atoms": {"Si": 1, "Mo": 3}, "shortest distance, Å": 1.93}, {"eV higher, in the large cell": 0.32, "nearest atoms": {"Mo": 3}, "shortest distance, Å": 1.92}, {"eV higher, in the small cell": 1.07, "nearest atoms": {"Si": 2, "Mo": 2}, "shortest distance, Å": 1.8}]}}, {"defect": "N bound to a vacancy on the Mo site 4b", "the added resistivity in the dilute limit, in µΩ·cm per at.%, as a mean over directions": {"r²SCAN": 50.6, "PBEsol": 47.9, "RPBE": 49.8, "LAK": 53.8}, "the methods' range, as % of their mean": 12, "that resistivity along each axis, in r²SCAN": {"a": 44.6, "c": 62.6}, "that resistivity from the small cell, in r²SCAN": {"relaxed": 52.3, "with the host's atoms left on their sites": 41.1}, "the relaxed defect, in r²SCAN": {"nearest atoms' distances from it, Å (and those of their sites in the perfect crystal)": ["1 Si at 1.84 (1.96)", "2 Mo at 2.04 (1.94)", "1 Mo at 2.08 (2.36)"], "largest move of a host atom, Å": 0.31, "distance from the site's middle, Å": 1.34, "swelling of the crystal at a fixed number of sites, Å³, from the stress": -3.5, "Bader charge, e": -1.58}, "search": {"starts": 6, "of which ended in this form": 4, "next lowest ends, in r²SCAN": [{"eV higher, in the small cell": 1.27, "nearest atoms": {"Si": 2, "Mo": 3}, "shortest distance, Å": 1.95}]}}], "where it sits": {"about": "Each place's energy over the lowest one's, in eV, with any host atom that it replaces returned to the crystal. Vibrations are left out, and this doesn't say how much dissolves. The energies depend on the host's chemical potentials, and are given at the two outer bounds, where one of its own point defects costs nothing. A compound that forms a second phase first can stop an eV or more short of either. A functional is left out if those defects lack it, or if in it they would form by themselves. A place that is lowest at both bounds is lowest at any composition, and otherwise these don't settle it.", "at the bound that is rich in Mo": {"between the sites": {"r²SCAN": 0.31, "PBEsol": 0.26, "RPBE": 0.35}, "bound to a vacancy on the Si site 8h": {"r²SCAN": 0.0, "PBEsol": 0.0, "RPBE": 0.0}, "bound to a vacancy on the Si site 4a": {"r²SCAN": 0.31, "PBEsol": 0.34, "RPBE": 0.28}, "in a hole 2.0 Å from a vacancy on the Mo site 16k": {"r²SCAN": 1.75, "PBEsol": 1.9, "RPBE": 1.66}, "bound to a vacancy on the Mo site 4b": {"r²SCAN": 1.16, "PBEsol": 1.18, "RPBE": 0.97}}, "at the bound that is rich in Si": {"between the sites": {"r²SCAN": 0.21, "PBEsol": 0.09, "RPBE": 0.35}, "bound to a vacancy on the Si site 8h": {"r²SCAN": 1.66, "PBEsol": 1.52, "RPBE": 1.61}, "bound to a vacancy on the Si site 4a": {"r²SCAN": 1.97, "PBEsol": 1.85, "RPBE": 1.88}, "in a hole 2.0 Å from a vacancy on the Mo site 16k": {"r²SCAN": 0.59, "PBEsol": 0.72, "RPBE": 0.69}, "bound to a vacancy on the Mo site 4b": {"r²SCAN": 0.0, "PBEsol": 0.0, "RPBE": 0.0}}, "halfway between those": {"between the sites": {"r²SCAN": 0.0, "PBEsol": 0.0, "RPBE": 0.0}, "bound to a vacancy on the Si site 8h": {"r²SCAN": 0.57, "PBEsol": 0.59, "RPBE": 0.45}, "bound to a vacancy on the Si site 4a": {"r²SCAN": 0.89, "PBEsol": 0.92, "RPBE": 0.73}, "in a hole 2.0 Å from a vacancy on the Mo site 16k": {"r²SCAN": 0.91, "PBEsol": 1.14, "RPBE": 0.83}, "bound to a vacancy on the Mo site 4b": {"r²SCAN": 0.32, "PBEsol": 0.42, "RPBE": 0.14}}}, "series": ["The resistivity of N between the sites in conductors for wiring", "The resistivity of foreign atoms between the sites of Mo5Si3", "The resistivity of N in place of an atom in conductors for wiring", "The resistivity of foreign atoms on the Si site 8h of Mo5Si3", "The resistivity of foreign atoms on the Si site 4a of Mo5Si3", "The resistivity of foreign atoms on the Mo site 16k of Mo5Si3", "The resistivity of foreign atoms on the Mo site 4b of Mo5Si3"], "structures, in r²SCAN": {"crystal": {"primitive vectors, Å": [[0.0, 0.0, -4.8957], [4.8207, -4.8207, -2.4479], [-4.8207, -4.8207, 2.4479]], "atoms, Å": ["Si 1.6124 -6.4331 -4.8957", "Si -1.6124 -6.4331 -2.4479", "Si 1.6124 -3.2083 -2.4479", "Si -1.6124 -3.2083 0", "Si 0 0 -3.6718", "Si 0 0 -1.2239", "Mo -2.6623 -5.5612 0", "Mo 2.6623 -4.0802 -4.8957", "Mo 0.7405 -7.483 -2.4479", "Mo -0.7405 -2.1584 -2.4479", "Mo 0.7405 -2.1584 -4.8957", "Mo 2.6623 -5.5612 -2.4479", "Mo -2.6623 -4.0802 -2.4479", "Mo -0.7405 -7.483 0", "Mo 0 -4.8207 -3.6718", "Mo 0 -4.8207 -1.2239"], "supercell, in primitive vectors": [[1, -2, 0], [1, 0, 2], [-3, -1, -1]]}, "N between the sites": {"place in the crystal, Å": [-2.41, -2.41, 1.224], "nearest atoms, from there": ["N 0 0 0", "Si -0.85 0.85 1.375", "Si 0.85 -0.85 -1.375", "Mo 1.756 0.296 1.205", "Mo -0.296 -1.756 1.205", "Mo -1.756 -0.296 -1.205", "Mo 0.296 1.756 -1.205", "Mo 2.41 -2.41 -0.026", "Mo -2.41 2.41 0.026", "Mo 0.255 3.176 1.268", "Mo 3.176 0.255 -1.268", "Mo -3.176 -0.255 1.268", "Mo -0.255 -3.176 -1.268", "Si 2.437 2.437 0", "Si -2.437 -2.437 0", "Si 0.792 -0.792 3.639", "Si -0.792 0.792 -3.639", "Mo -1.673 -0.245 3.675", "Mo 0.245 1.673 3.675", "Mo 1.673 0.245 -3.675", "Mo -0.245 -1.673 -3.675", "Mo 2.399 -2.399 2.437", "Mo -2.399 2.399 -2.437", "Si 2.419 2.416 2.457", "Si -2.416 -2.419 2.457", "Si 2.416 2.419 -2.457", "Si -2.419 -2.416 -2.457"]}, "N bound to a vacancy on the Si site 8h": {"place in the crystal, Å": [1.612, -6.433, -4.896], "nearest atoms, from there": ["N 0.269 0.346 -0.845", "Mo 2.132 -0.491 -0.099", "Mo 0.966 2.189 -0.032", "Mo -1.482 1.498 -1.151", "Mo -1.609 1.579 1.253", "Mo 0.548 -2.521 0.001", "Mo -2.4 -1.032 0.053", "Mo -0.829 -1.024 -2.313", "Mo -0.908 -1.033 2.468", "Mo 1.019 0.883 2.503", "Mo 1.166 0.924 -2.559", "Si 1.552 -1.578 2.412", "Si 1.611 -1.627 -2.538", "Si 3.161 1.585 1.211", "Si -1.617 -3.186 -1.206", "Si -1.618 -3.191 1.234", "Si 3.237 1.626 -1.249", "Si -3.202 -0.001 -2.425", "Si -0.013 3.222 2.453", "Si 0.018 3.237 -2.484", "Si -3.252 -0.007 2.475", "Mo -1.594 1.607 -3.647", "Mo -1.627 1.616 3.684", "Mo -0.868 4.268 0.013", "Mo -4.272 0.875 0.009", "Si -3.188 3.194 -0.039", "Mo 3.898 -0.547 2.393"]}, "N bound to a vacancy on the Si site 4a": {"place in the crystal, Å": [0.0, 0.0, -3.672], "nearest atoms, from there": ["N 0 0 0.893", "Si 0 0 -2.354", "Mo 2.065 -0.661 1.124", "Mo -2.065 0.661 1.124", "Mo -0.661 -2.065 1.124", "Mo 0.661 2.065 1.124", "Si 0 0 2.648", "Mo 2.189 0.75 -1.291", "Mo -0.75 2.189 -1.291", "Mo -2.189 -0.75 -1.291", "Mo 0.75 -2.189 -1.291", "Si 3.192 -1.604 -1.21", "Si -3.192 1.604 -1.21", "Si -1.604 -3.192 -1.21", "Si 1.604 3.192 -1.21", "Si 3.19 1.62 1.212", "Si -3.19 -1.62 1.212", "Si 1.62 -3.19 1.212", "Si -1.62 3.19 1.212", "Mo 0.739 2.161 -3.692", "Mo -2.161 0.739 -3.692", "Mo 2.161 -0.739 -3.692", "Mo -0.739 -2.161 -3.692", "Mo 0.727 -2.142 3.723", "Mo -2.142 -0.727 3.723", "Mo 2.142 0.727 3.723", "Mo -0.727 2.142 3.723"]}, "N in a hole 2.0 Å from a vacancy on the Mo site 16k": {"place of the site that lost its atom, Å": [-2.662, -5.561, 0.0], "nearest atoms, from there": ["N 0.232 -1.642 -1.183", "Si 0.982 2.194 -0.02", "Si -2.066 0.705 1.205", "Si -2.085 0.722 -1.2", "Si -0.628 -2.441 0.14", "Si 1.034 -0.853 2.385", "Mo 2.008 -1.929 -0.037", "Si 1.09 -0.775 -2.479", "Mo -0.005 1.479 2.489", "Mo -0.015 1.528 -2.529", "Mo 2.66 0.713 1.209", "Mo 2.722 0.746 -1.243", "Mo -1.501 -1.382 -2.418", "Mo -1.446 -1.42 2.461", "Mo -1.394 2.879 -0.004", "Mo -2.939 -1.413 0.037", "Mo 0.484 -3.312 2.419", "Mo 0.538 -3.39 -2.385", "Si -2.161 0.744 3.669", "Si -2.165 0.742 -3.671", "Si 4.303 -0.871 -0.002", "Mo -4.303 1.481 0.006", "Mo 2.662 0.725 3.668", "Mo 1.917 3.395 2.443", "Mo 1.93 3.404 -2.446", "Mo 3.405 -1.925 2.454", "Mo 2.703 0.777 -3.695"]}, "N bound to a vacancy on the Mo site 4b": {"place in the crystal, Å": [0.0, -4.821, -3.672], "nearest atoms, from there": ["N 0.891 0.891 -0.45", "Mo 0.033 0.033 -2.139", "Mo -0.021 -0.021 2.282", "Si 1.526 1.526 1.153", "Si -1.566 -1.566 1.057", "Si -1.645 1.594 -1.067", "Si 1.594 -1.645 -1.067", "Mo -2.672 -0.735 -1.217", "Mo -0.735 -2.672 -1.217", "Mo 0.734 -2.669 1.24", "Mo -2.669 0.734 1.24", "Mo 2.734 0.681 -1.289", "Mo 0.681 2.734 -1.289", "Mo -0.784 2.718 1.285", "Mo 2.718 -0.784 1.285", "Si -1.583 -1.583 -3.586", "Si 1.591 1.591 -3.631", "Si 1.594 -1.609 3.631", "Si -1.609 1.594 3.631", "Mo 0.744 -2.654 -3.645", "Mo -2.654 0.744 -3.645", "Mo -2.67 -0.768 3.657", "Mo -0.768 -2.67 3.657", "Mo -0.737 2.68 -3.658", "Mo 2.68 -0.737 -3.658", "Mo 2.665 0.738 3.674", "Mo 0.738 2.665 3.674"]}}, "run_times": ["r²SCAN relaxation of the perfect crystal in our DFT code (16 atoms): 90 s on 8 vCPUs (Intel Xeon).", "r²SCAN relaxations from several starts, without symmetry, in our DFT code, 6 runs (64 to 65 atoms): 588 to 3,246 s each on 16 vCPUs (AMD EPYC, Intel Xeon, Intel Xeon 6975P-C).", "r²SCAN search for lower electronic states in our DFT code, 5 runs (64 to 65 atoms): 406 to 1,743 s each on 16 vCPUs (AMD EPYC, AMD EPYC 9755, AMD EPYC 9R45, Intel Xeon, Intel Xeon 6975P-C).", "PBEsol stresses of the perfect crystal, for its volume, in our DFT code (16 atoms): 232 s on 8 vCPUs (Intel Xeon).", "PBEsol search for lower electronic states in our DFT code, 5 runs (64 to 65 atoms): 218 to 511 s each on 16 vCPUs (AMD EPYC, AMD EPYC 9755, Intel Xeon).", "RPBE stresses of the perfect crystal, for its volume, in our DFT code (16 atoms): 235 s on 8 vCPUs (Intel Xeon).", "RPBE search for lower electronic states in our DFT code, 5 runs (64 to 65 atoms): 184 to 463 s each on 16 vCPUs (AMD EPYC, Intel Xeon, Intel Xeon 6975P-C).", "r²SCAN relaxation in our DFT code, 6 runs (192 to 193 atoms): 360 to 1,675 s each on 16 vCPUs (AMD EPYC, Intel Xeon, Intel Xeon 6975P-C, Intel Xeon Platinum 8259CL).", "r²SCAN residual resistivity in our DFT code, 11 runs (64 to 193 atoms): 305 to 1,859 s each on 16 vCPUs (AMD EPYC, AMD EPYC 9755, Intel Xeon, Intel Xeon 6975P-C).", "PBEsol residual resistivity in our DFT code, 2 runs (192 to 193 atoms): 1,883 to 3,303 s each on 16 vCPUs (Intel Xeon).", "RPBE residual resistivity in our DFT code, 2 runs (192 to 193 atoms): 1,161 to 1,644 s each on 16 vCPUs (AMD EPYC 9755, Intel Xeon 6975P-C).", "LAK stresses of the perfect crystal, for its volume, in our DFT code (16 atoms): 221 s on 8 vCPUs (AMD EPYC).", "LAK residual resistivity in our DFT code, 2 runs (192 to 193 atoms): 933 to 2,180 s each on 16 vCPUs (AMD EPYC 9755, Intel Xeon).", "r²SCAN single point on the perfect supercell in our DFT code, 2 runs (64 to 192 atoms): 33 to 107 s each on 16 vCPUs (AMD EPYC).", "PBEsol single point on the perfect supercell in our DFT code (192 atoms): 90 s on 16 vCPUs (AMD EPYC).", "RPBE single point on the perfect supercell in our DFT code (192 atoms): 99 s on 16 vCPUs (AMD EPYC).", "r²SCAN stresses of the perfect crystal, for its volume, in our DFT code (16 atoms): 205 s on 8 vCPUs (AMD EPYC).", "r²SCAN relaxation in our DFT code, in which at least one calculation stopped for want of memory, 2 runs: 660 to 911 s each on 16 vCPUs (AMD EPYC, Intel Xeon).", "r²SCAN relaxation in our DFT code, 2 runs (192 atoms): 28 to 30 s each on one H100.", "r²SCAN residual resistivity in our DFT code, in which at least one calculation stopped for want of memory, 3 runs: 97 to 369 s each on 16 vCPUs (AMD EPYC, AMD EPYC 9755, Intel Xeon).", "r²SCAN residual resistivity in our DFT code, 3 runs (192 atoms): 46 to 52 s each on one H100.", "PBEsol residual resistivity in our DFT code, in which at least one calculation stopped for want of memory, 3 runs: 77 to 333 s each on 16 vCPUs (AMD EPYC).", "PBEsol residual resistivity in our DFT code, 3 runs (192 atoms): 41 to 69 s each on one H100.", "RPBE residual resistivity in our DFT code, in which at least one calculation stopped for want of memory, 3 runs: 77 to 365 s each on 16 vCPUs (AMD EPYC, AMD EPYC 9755).", "RPBE residual resistivity in our DFT code, 3 runs (192 atoms): 34 to 51 s each on one H100.", "LAK residual resistivity in our DFT code, in which at least one calculation stopped for want of memory, 3 runs: 105 to 204 s each on 16 vCPUs (AMD EPYC, Intel Xeon).", "LAK residual resistivity in our DFT code, 3 runs (192 atoms): 47 to 67 s each on one H100."]}